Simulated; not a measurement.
{"formula": "Ca4VF10", "space_group": "C2/m", "property": "orbital make-up of the electronic states", "method": {"name": "r²SCAN+U (U = 1 eV on V), with Löwdin's projections of the states", "program": "our DFT code", "known_error": "In our tests on eleven compounds of Cr to Ni, VASP's U, which acts on other orbitals than our DFT code's, gave the d states 1 to 9 points more of the valence edge, in one made the lowest empty state another band's, and moved the d states' centre up by up to 0.4 eV and the anion's p down by up to 0.6 in the five where those were compared, while another choice of orbitals often changes a share by 10 to 60% of itself."}, "notes": ["Our DFT code projects the states on free atoms' orbitals, made orthogonal by Löwdin's method, and our own script averages over energy, so counts and shares are approximate.", "A shell's centre is the mean energy of the middle 80% of its filled states, over all its element's atoms, and its marks are the means around their 10% and 90% points. Its count includes its share of the bonds, so a formally empty shell has one too.", "What a shell has below the lowest energy that is counted, as in the 2s bands of N, O and F, is left out, so its count can be short.", "Energies are from the valence-band top, and states are counted down to −12 eV. A shell may have gaps between its marks, so its centre is a mean and needn't be a level. Weight in a distant band can pull a mark far out, and the centre too.", "The U lowers the filled states of the shell that it acts on and raises the empty ones, so these figures depend on its size.", "The shares of the highest filled and the lowest empty state are means over any states that are degenerate with them. Those within 0.3 eV can differ, since a flatter band nearby can outweigh that state.", "The rest of the states lies in shells that aren't named, such as most elements' outer s, or in no orbital, as between the atoms. Most metals' empty p shells aren't projected on, so their neighbours' counts and shares take in part of that weight.", "The empty d shell of Ca is projected on for the shares, and not for the counts.", "The d shell of Ca is wide enough to take in part of the neighbours' states, so its weight in the filled states can be too high.", "The remaining notes are on the crystal's structure and ground state.", "In our tests on five chlorides and bromides, the gap in r²SCAN with a U was up to 1.5 eV too narrow. We have tested no fluoride, whose gap may be several eV too narrow.", "r²SCAN+U can choose the wrong magnetic order, or give one to a crystal that really has none."], "structure": {"cell": {"a": 6.841, "b": 3.722, "c": 15.459, "beta": 96.68}, "sites": [["Ca", "4i", 0.1969, 0, 0.6026], ["Ca", "4i", 0.409, 0, 0.1918], ["V", "2a", 0, 0, 0], ["F", "4i", 0.0643, 0, 0.1391], ["F", "4i", 0.1487, 0, 0.4491], ["F", "4i", 0.2453, 0, 0.7565], ["F", "4i", 0.3619, 0, 0.0425], ["F", "4i", 0.4575, 0, 0.3458]], "relaxed_in": "r²SCAN+U (U = 1 eV on V)", "starting_structure": "a calculated one from the Alexandria database"}, "values": {"filled_shells": {"V 3d": {"electrons_per_atom": 3.3, "centre_eV": -1.1, "lower_mark_eV": -6.3, "upper_mark_eV": -0.1}, "F 2p": {"electrons_per_atom": 5.8, "centre_eV": -6.42, "lower_mark_eV": -7.4, "upper_mark_eV": -5.4}}, "shares_within_0.3_eV_of_the_valence_band_top_percent": {"V 3d": 89, "F 2p": 8, "the rest": 2}, "shares_within_0.3_eV_of_the_conduction_band_bottom_percent": {"V 3d": 89, "F 2p": 3, "Ca 3d": 2, "the rest": 6}, "shares_of_the_highest_filled_state_percent": {"V 3d": 87, "F 2p": 10, "the rest": 2}, "shares_of_the_lowest_empty_state_percent": {"V 3d": 93, "F 2p": 2, "Ca 3d": 1, "the rest": 3}}, "ground_state": {"method": "r²SCAN+U", "program": "our DFT code", "energy_above_hull_meV_per_atom": 50, "magnetic_order": "antiferromagnetic"}, "notes_on_the_results": {"notes": ["The remaining notes are on the crystal's structure and ground state.", "The crystal's relaxation began in space group R-3m with 15 atoms in the primitive cell, and didn't keep that symmetry."]}, "run_times": {"this_property": ["Our DFT code, r²SCAN+U single point with density of states, 2 runs (30 atoms, 196 k-points, 1,800-point k-mesh for the density of states, spin-polarised): 3.8 to 3.9 min each on 16 vCPUs (AMD EPYC).", "Of these, the runs added for the analysis of the shells (methods run: r²SCAN+U) used 61 vCPU-minutes.", "Of these, the runs added for the analysis of the band edges (methods run: r²SCAN+U) used 62 vCPU-minutes.", "A calculation may also rest on runs that weren't added for it."]}}